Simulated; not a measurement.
{"material": "amorphous SiO₂/largely crystalline HfO₂ with an oxide layer of Nd, at 3.6×10¹⁴ cations/cm²", "family": "thinner and thicker dipole layers between amorphous silica and largely crystalline hafnia", "design": {"dopant": "Nd", "codopant": null, "share": 50, "cations": 4}, "added_cations_1e14_per_cm2": {"Nd": 3.63}, "method": "Learned potentials made this structure. NEP89 quenched the two films, and PET-MAD relaxed them, and then, with every mass set to 25 u, melted the middle of the stack at 5000 K, held it at 3200 K for 4.5 ps, cooled it to 1400 K in 9 ps and then to 100 K, and relaxed it. r²SCAN in our DFT code at 500 eV (PAW, Γ point, dipole correction) then relaxed it for up to 12 steps, towards 0.12 eV/Å. Atoms tagged 0 stayed where the potentials put them, and those tagged 2 moved as one body. The undoped stacks' and crystalline oxides' values were calculated beforehand in our DFT code, with the same PAW files. A threshold shift is the vacuum step of a blank, which is the same stack with a layer of HfO₂, less this stack's. The learned potential is poor for open 4f shells, so it melted La in place of Nd, and only the DFT relaxation tells the two apart. There Nd is trivalent, with its 4f electrons held in the core, so their levels are left out of the gap. The blank's layer has as many cations as this one. What HSE06 adds to the blank is taken from a blank with eight. No cell was tested for whether bonds still join the silica to the hafnia.", "check_against_measurements": "At this dose the method failed its check. With La, Al and Y, mean shifts from the blank were 0.165 V off, where predicting no shift gives 0.166, though the three came out in the measured order. From the stack with no layer, which wasn't the check's zero, they were 0.05 V off. The measured values were interpolated or scaled from other doses, and the other elements and quantities are unchecked at this one. No measured shift was compared for Nd.", "limits": "There is no silicon channel, gate metal or fixed charge, and the layer was put at the interface by hand. The potentials have no explicit long-range electrostatics. PET-MAD's energies favour large dipoles more than r²SCAN's do, so it probably exaggerates differences between layers. The slab's free faces can set its gap. The melt's height is fixed by an assumed volume for each oxide, which the added thickness mostly repeats.", "note": "This is one small glass. Its step scatters from glass to glass by 0.6 to 1.2 V, depending on the layer, so only the mean of many is a prediction. A state's shares are as our DFT code divides it among the atoms, and another division would give other shares.", "caution": "Some of these results are doubtful; see the notes after them.", "zero_of_the_shifts": "The blank only adds HfO₂ to HfO₂, which should shift nothing, yet its vacuum step lies 0.21 ± 0.05 V from that of the stack with no layer, for an unknown cause. So the zero of these shifts is unsure by about that much, and those from the blank were mostly more negative than the measured ones.", "threshold_shift_of_all_cells_V": {"mean": -0.3, "standard_error": 0.073, "cells": 127, "mean_from_the_stack_with_no_layer": -0.086}, "r2SCAN": {"vacuum_step_hafnia_less_silica_eV": -1.763, "slab_gap_eV": 3.798, "highest_filled_state_shares": {"O": 0.95, "Si": 0.04, "Hf": 0.0, "Nd": 0.01}, "lowest_empty_state_shares": {"O": 0.41, "Si": 0.0, "Hf": 0.59, "Nd": 0.0}, "threshold_shift_V": 0.221, "largest_force_left_eV_per_angstrom": 0.06, "dopants": {"Nd": {"effective_coordination_number": 4.84, "oxygen_bond_angstrom": 2.407, "share_of_its_oxygens_on_Si": 0.78, "share_of_its_oxygens_on_Hf": 0.44}}, "Si_O_Si_bridges": 40, "oxygens_on_one_Si": 16, "O_O_bonds": 0}, "structure_from_the_learned_potentials": {"cell_angstrom": [10.5, 10.5, 28.0], "elements": "O Si Si Si O O O Si O O O O O O O Si O O Si Si O O Si O O Si O O Si O Si O Si O Si O O O Si O O O O O Si Si O O O Si O O O O Si O O Si O O O O O Si O Si O Si Si Si O O O O O Hf O Hf O O Hf Hf Hf Hf Hf O O O Hf O O O O Hf O Hf O O O O O O O O O O O O O Hf O Hf Hf O Hf Hf O O O O Hf Hf O O O Hf O O Hf O Hf Hf Hf O O O Hf O O O O Hf O O O Nd O Nd O O O Nd O Nd", "tags": "1110101001101010110001001000111010000111111011110110101010000101001110101111211111112121212222212212122212221221222111112111222111222211221221211111111111", "positions_angstrom": [[9.946, 9.959, 13.546], [7.923, 7.329, 11.717], [1.103, 9.96, 13.555], [6.634, 8.382, 7.482], [7.828, 1.494, 11.755], [3.826, 2.789, 8.797], [8.251, 6.443, 13.062], [9.465, 2.589, 8.249], [0.504, 2.255, 7.786], [1.498, 7.859, 10.134], [9.369, 7.7, 10.953], [0.215, 10.23, 7.743], [1.596, 9.329, 14.941], [9.564, 5.928, 6.062], [8.736, 8.444, 15.248], [0.152, 10.073, 6.108], [10.03, 3.506, 11.842], [0.891, 4.003, 14.977], [8.408, 1.641, 5.813], [4.251, 2.934, 7.257], [5.741, 6.997, 7.484], [3.252, 2.671, 14.002], [5.97, 5.375, 7.404], [7.142, 5.053, 6.341], [7.406, 3.976, 11.174], [5.689, 0.572, 6.075], [8.088, 7.968, 6.938], [10.138, 7.206, 8.373], [8.588, 2.783, 11.24], [2.041, 4.79, 12.199], [6.363, 5.006, 10.458], [8.391, 1.663, 7.448], [2.759, 2.387, 9.992], [6.766, 9.087, 8.924], [2.854, 0.858, 6.12], [1.548, 0.157, 5.448], [4.211, 0.313, 5.405], [1.704, 1.109, 9.874], [0.033, 7.137, 9.939], [5.869, 2.216, 15.082], [3.745, 9.358, 11.021], [9.254, 0.578, 15.798], [1.693, 3.591, 10.064], [4.683, 4.481, 6.958], [8.708, 10.001, 14.73], [2.587, 8.321, 11.278], [1.51, 8.706, 12.518], [9.211, 2.369, 9.787], [3.076, 2.492, 6.195], [5.764, 0.727, 14.485], [0.183, 5.61, 10.451], [6.43, 4.784, 8.84], [7.174, 8.694, 12.056], [9.149, 4.119, 7.853], [3.605, 5.402, 12.181], [2.651, 0.53, 7.731], [1.984, 0.692, 13.005], [9.586, 7.378, 6.839], [9.504, 0.503, 5.414], [8.792, 3.213, 5.414], [6.974, 1.133, 5.224], [4.805, 0.66, 13.097], [6.045, 9.573, 6.569], [3.38, 1.54, 12.897], [5.433, 1.809, 7.111], [8.686, 4.574, 6.359], [9.864, 3.195, 16.897], [9.871, 4.115, 15.515], [0.798, 4.323, 11.187], [1.196, 0.878, 8.365], [7.193, 10.457, 14.235], [10.424, 8.464, 5.942], [8.77, 5.351, 18.617], [3.528, 2.957, 16.753], [1.612, 2.875, 19.13], [8.541, 6.959, 17.278], [10.337, 1.356, 20.961], [3.368, 3.994, 18.543], [5.096, 8.047, 19.102], [1.575, 10.388, 18.387], [2.844, 4.251, 15.142], [1.762, 6.854, 17.141], [10.463, 9.29, 18.692], [6.77, 9.468, 18.639], [6.837, 5.135, 22.349], [3.465, 5.437, 16.923], [5.088, 9.087, 22.714], [4.954, 2.7, 19.003], [5.089, 7.719, 21.243], [9.646, 5.725, 15.919], [3.333, 3.884, 20.763], [6.837, 6.602, 20.955], [10.34, 3.884, 20.766], [10.337, 5.133, 22.352], [3.335, 1.355, 20.958], [8.503, 1.55, 17.356], [5.084, 3.837, 22.714], [1.59, 9.083, 22.715], [4.817, 4.923, 11.136], [10.336, 6.603, 20.959], [6.885, 2.904, 17.254], [1.589, 3.836, 22.726], [1.586, 1.026, 22.776], [8.587, 1.03, 22.775], [5.151, 5.256, 18.782], [8.583, 6.281, 22.773], [6.844, 3.882, 20.766], [5.088, 1.028, 22.768], [6.918, 5.58, 16.887], [5.088, 2.468, 21.242], [6.844, 9.132, 20.76], [10.407, 3.973, 18.73], [1.586, 7.718, 21.241], [1.586, 6.28, 22.773], [8.588, 7.72, 21.241], [3.256, 9.379, 18.701], [1.921, 6.511, 15.154], [10.458, 7.875, 17.201], [1.361, 5.254, 18.249], [1.676, 7.897, 19.128], [10.337, 10.38, 22.346], [5.188, 1.647, 17.088], [6.868, 0.417, 17.218], [8.614, 3.763, 14.609], [3.339, 6.604, 20.959], [6.839, 10.383, 22.345], [10.339, 9.132, 20.759], [4.786, 10.48, 15.582], [6.955, 4.285, 18.648], [5.268, 6.903, 15.306], [1.586, 2.471, 21.25], [8.589, 2.472, 21.248], [3.336, 10.38, 22.345], [8.592, 3.838, 22.725], [6.822, 8.097, 17.228], [4.133, 5.108, 13.694], [3.336, 5.132, 22.35], [6.841, 1.354, 20.956], [8.572, 8.026, 19.08], [5.089, 6.28, 22.776], [8.59, 9.086, 22.716], [5.176, 6.761, 17.331], [3.336, 9.132, 20.758], [8.865, 0.034, 18.648], [3.572, 2.11, 11.368], [6.724, 4.97, 14.472], [6.926, 6.483, 10.743], [6.246, 10.233, 10.817], [8.644, 2.759, 19.148], [3.411, 8.111, 17.064], [4.824, 0.07, 18.47], [3.776, 8.376, 14.566], [3.349, 7.003, 11.997], [10.329, 7.224, 14.084]]}, "structure_after_r2SCAN": {"cell_angstrom": [10.5, 10.5, 28.0], "elements": "O Si Si Si O O O Si O O O O O O O Si O O Si Si O O Si O O Si O O Si O Si O Si O Si O O O Si O O O O O Si Si O O O Si O O O O Si O O Si O O O O O Si O Si O Si Si Si O O O O O Hf O Hf O O Hf Hf Hf Hf Hf O O O Hf O O O O Hf O Hf O O O O O O O O O O O O O Hf O Hf Hf O Hf Hf O O O O Hf Hf O O O Hf O O Hf O Hf Hf Hf O O O Hf O O O O Hf O O O Nd O Nd O O O Nd O Nd", "tags": "1110101001101010110001001000111010000111111011110110101010000101001110101111211111112121212222212212122212221221222111112111222111222211221221211111111111", "positions_angstrom": [[10.179, 10.127, 13.315], [8.057, 7.487, 11.617], [1.325, 10.136, 13.414], [6.634, 8.382, 7.482], [7.893, 1.582, 11.76], [3.826, 2.789, 8.797], [8.448, 6.642, 12.969], [9.465, 2.589, 8.249], [0.504, 2.255, 7.786], [1.616, 8.022, 9.995], [9.525, 7.906, 10.92], [0.215, 10.23, 7.743], [1.782, 9.465, 14.788], [9.564, 5.928, 6.062], [9.047, 8.679, 15.069], [0.152, 10.073, 6.108], [10.144, 3.604, 11.795], [1.15, 4.282, 14.646], [8.408, 1.641, 5.813], [4.251, 2.934, 7.257], [5.741, 6.997, 7.484], [3.525, 2.877, 13.883], [5.97, 5.375, 7.404], [7.142, 5.053, 6.341], [7.521, 4.074, 11.189], [5.689, 0.572, 6.075], [8.088, 7.968, 6.938], [10.138, 7.206, 8.373], [8.682, 2.858, 11.251], [2.246, 4.888, 12.095], [6.511, 5.091, 10.421], [8.391, 1.663, 7.448], [2.752, 2.433, 9.963], [6.766, 9.087, 8.924], [2.854, 0.858, 6.12], [1.548, 0.157, 5.448], [4.211, 0.313, 5.405], [1.71, 1.142, 9.877], [0.151, 7.271, 9.9], [6.16, 2.438, 14.818], [3.922, 9.502, 10.866], [9.561, 0.846, 15.516], [1.705, 3.656, 10.001], [4.683, 4.481, 6.958], [8.976, 10.226, 14.517], [2.753, 8.467, 11.104], [1.739, 8.891, 12.37], [9.254, 2.4, 9.793], [3.076, 2.492, 6.195], [6.044, 0.93, 14.278], [0.334, 5.794, 10.54], [6.43, 4.784, 8.84], [7.2, 8.784, 11.956], [9.149, 4.119, 7.853], [3.773, 5.559, 12.041], [2.651, 0.53, 7.731], [2.224, 0.871, 12.951], [9.586, 7.378, 6.839], [9.504, 0.503, 5.414], [8.792, 3.213, 5.414], [6.974, 1.133, 5.224], [5.02, 0.81, 12.926], [6.045, 9.573, 6.569], [3.602, 1.727, 12.809], [5.433, 1.809, 7.111], [8.686, 4.574, 6.359], [10.225, 3.524, 16.618], [10.15, 4.42, 15.223], [0.915, 4.432, 11.165], [1.196, 0.878, 8.365], [7.444, 10.615, 14.075], [10.424, 8.464, 5.942], [9.129, 5.722, 18.295], [3.868, 3.306, 16.521], [1.986, 3.283, 18.84], [8.883, 7.342, 16.946], [10.722, 1.785, 20.65], [3.726, 4.395, 18.26], [5.451, 8.443, 18.793], [1.948, 10.749, 18.027], [3.094, 4.535, 14.923], [2.109, 7.23, 16.81], [10.84, 9.664, 18.37], [7.134, 9.831, 18.336], [7.222, 5.564, 22.039], [3.804, 5.797, 16.636], [5.473, 9.516, 22.403], [5.351, 3.114, 18.721], [5.473, 8.148, 20.933], [9.968, 6.035, 15.606], [3.717, 4.313, 20.453], [7.221, 7.032, 20.644], [10.725, 4.313, 20.456], [10.721, 5.562, 22.042], [3.719, 1.784, 20.648], [8.851, 1.916, 17.04], [5.468, 4.267, 22.404], [1.974, 9.512, 22.405], [4.966, 5.057, 11.033], [10.72, 7.032, 20.648], [7.228, 3.272, 16.937], [1.973, 4.266, 22.416], [1.97, 1.455, 22.465], [8.971, 1.459, 22.464], [5.522, 5.654, 18.476], [8.968, 6.71, 22.462], [7.228, 4.311, 20.456], [5.472, 1.457, 22.457], [7.258, 5.941, 16.568], [5.472, 2.898, 20.932], [7.229, 9.561, 20.45], [10.758, 4.365, 18.419], [1.971, 8.147, 20.93], [1.97, 6.709, 22.463], [8.972, 8.149, 20.931], [3.626, 9.754, 18.376], [2.215, 6.781, 14.853], [10.806, 8.197, 16.939], [1.702, 5.637, 17.927], [2.066, 8.291, 18.821], [10.721, 10.809, 22.036], [5.53, 2.015, 16.841], [7.212, 0.783, 16.942], [8.855, 4.006, 14.414], [3.723, 7.033, 20.648], [7.224, 10.813, 22.035], [10.724, 9.562, 20.449], [5.058, 10.713, 15.38], [7.314, 4.656, 18.331], [5.572, 7.235, 14.994], [1.971, 2.9, 20.939], [8.973, 2.902, 20.937], [3.72, 10.809, 22.035], [8.976, 4.267, 22.414], [7.155, 8.467, 16.927], [4.388, 5.335, 13.532], [3.72, 5.562, 22.04], [7.225, 1.784, 20.645], [8.922, 8.422, 18.764], [5.473, 6.709, 22.466], [8.975, 9.516, 22.406], [5.524, 7.134, 17.008], [3.721, 9.561, 20.448], [9.258, 0.422, 18.328], [3.668, 2.249, 11.276], [6.982, 5.259, 14.258], [7.157, 6.548, 10.635], [6.291, 10.324, 10.721], [8.998, 3.14, 18.842], [3.77, 8.47, 16.732], [5.183, 0.467, 18.222], [4.053, 8.711, 14.318], [3.494, 7.145, 11.803], [10.6, 7.477, 13.823]]}, "notes_on_the_results": {"known_limit": "Where our DFT code holds a lanthanide's 4f shell in the core, it uses pslibrary's PAW files with an added f projector. That projector was set by agreement with VASP, so a repeat in VASP isn't wholly independent. "}, "run_times": ["melt and quench of 2 cells with the learned potential PET-MAD, 64 runs (154 atoms): 2,499 to 5,071 s each on 4 vCPUs (AMD EPYC, Intel Xeon).", "r²SCAN relaxation in our DFT code, 127 runs (154 atoms): 107 to 627 s each on 16 vCPUs (AMD EPYC, Intel Xeon).", "HSE06 single point in our DFT code, 4 runs (154 atoms): 523 to 857 s each on 16 vCPUs (AMD EPYC, Intel Xeon)."]}